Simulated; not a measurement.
{"formula": "La2Mn2O7", "space_group": "Fd-3m", "property": "band gap and magnetic moments under pressure", "method": {"name": "r²SCAN+U (U = 1.7 eV on Mn), from cells of slightly less and more volume with the shape and atoms relaxed, at 0 K", "program": "dft", "known_error": "In our tests of r²SCAN on nine mostly stiff crystals without moments, the gap's dE/d ln V was on average 1.0 eV from the measured one and its dE/dP 7 meV per GPa, though a soft crystal's error per GPa can be many times that, and those tests say nothing of a magnet's slopes."}, "notes": ["The remaining notes are on the crystal's structure and ground state.", "In our tests on oxides, the gap in r²SCAN with a U missed measured ones by 0.5 eV on average, and was about as often too wide as too narrow.", "r²SCAN+U can choose the wrong magnetic order, or give one to a crystal that really has none."], "values": {"gap_slope_with_pressure_meV_per_GPa": 29.1, "gap_slope_with_log_volume_eV": -5.15, "least_direct_gap_slope_with_log_volume_eV": -5.71, "log_moment_slope_with_log_volume": 0.9, "hydrostatic_bulk_modulus_GPa": 177}, "structure": {"origin_choice": 2, "cell": {"a": 10.285}, "sites": [["La", "16c", 0, 0, 0], ["Mn", "16d", 0.5, 0.5, 0.5], ["O", "8a", 0.125, 0.125, 0.125], ["O", "48f", 0.4286, 0.125, 0.125]], "relaxed_in": "r²SCAN+U (U = 1.7 eV on Mn)", "starting_structure": "a guess, made by putting other elements into another crystal's structure, and relaxing or resizing it with learned potentials"}, "ground_state": {"method": "r²SCAN+U", "program": "dft", "energy_above_hull_meV_per_atom": 80, "band_gap_eV": 1.24, "magnetic_order": "ferromagnetic"}, "notes_on_the_results": {"notes": ["With 2% less and more volume (steps of 0.02 in ln V), and the shape and atoms relaxed, in the same magnetic order, the pressure changes by +3.71 and −3.36 GPa, which is a bulk modulus of 177 GPa.", "The r²SCAN+U gap changes by +98 meV when squeezed and by −108 meV when stretched, so dE/d ln V is −5.15 eV and dE/dP is 29.1 meV per GPa.", "The least direct gap changes by +114 meV when squeezed and by −114 meV when stretched, so its dE/d ln V is −5.71 eV and its dE/dP is 32.3 meV per GPa.", "The integral of the spin density's size, which is 0.64 μB per atom, changes by −1.69% when squeezed and by +1.91% when stretched, so d ln m/d ln V is 0.90. The net moment doesn't change.", "The remaining notes are on the crystal's structure and ground state.", "Another structure of this formula, one from our own calculations in space group Cmc2_1, lies 63 meV per atom below the crystal.", "The gap depends on the magnetic order: on the k-points of the final runs in r²SCAN+U, an order with opposed spins at +7.8 meV per Mn has a gap about 0.3 eV wider than the given order's."]}, "run_times": {"this_property": ["r²SCAN+U relaxation in a fixed cell, 3 runs (22 atoms, 5×5×5 k-mesh, spin-polarised): from 8 s to 10 s (both of those: 3 steps) on 16 vCPUs (AMD EPYC), summing to 28 s.", "r²SCAN+U single point with band energies, 3 runs (22 atoms, 5×5×5 k-mesh, spin-polarised): from 7 s (bands at 10 k-points) to 10 s (bands at 11 k-points) on 16 vCPUs, summing to 26 s.", "Together these used 14 vCPU-minutes."]}}